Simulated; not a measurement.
{"formula": "ScZrNi4Al2", "space_group": "P-6m2", "property": "surface energy and work function", "of": {"face": "(0 0 0 1)", "terminations": ["Sc, with Ni at 1.36 Å beneath it as cut", "Ni, with Al at 0.62 Å beneath it as cut"]}, "method": {"name": "r²SCAN on a slab", "program": "dft", "known_error": "In our r²SCAN tests, work functions were 0.2 eV too low on average and up to 0.7 (37 faces of 16 crystals), and five elements' mean surface energies within 21% of measurement; compounds' are untested."}, "notes": ["The slab has no spin, so any moment that Ni would take up at the face is left out.", "The surface stress is rough: in our test on one face of a metal, it went from 0.8 to 1.9 N/m with the mesh and the thickness.", "The cut breaks 28.0 Sc–Ni (2.70 to 2.71 Å), 21.0 Sc–Al (3.07 Å) and 7.0 Ni–Ni (2.72 Å) bonds per nm², for the two new faces together.", "The slab's two sides differ, so its energy and stress are their means, and any pair of numbers is in the order of the terminations.", "The slab is bare and stoichiometric. A learned potential (PET-OMat) chose its cut and starting positions, from which r²SCAN relaxed it, with its middle held. A reconstruction may have been missed, and no other thickness was tried."], "values": {"mean_surface_energy_J_per_m2": 1.66, "work_function_eV": [2.51, 4.34], "mean_tensile_surface_stress_averaged_over_directions_N_per_m": 0.6, "outer_atoms_move_out_from_slab_middle_A": [{"Sc": -0.15}, {"Ni": -0.17}]}, "structure": {"cell": {"a": 4.062, "c": 8.07}, "sites": [["Sc", "1a", 0, 0, 0], ["Zr", "1d", "1/3", "2/3", 0.5], ["Ni", "2g", 0, 0, 0.3344], ["Ni", "2h", "1/3", "2/3", 0.1688], ["Al", "2i", "2/3", "1/3", 0.2463]], "relaxed_in": "r²SCAN", "starting_structure": "a calculated one from the Open Quantum Materials Database", "slab": {"atoms": 16, "thickness_A": 16.1, "surface_cell": {"a": 4.06, "b": 4.06, "gamma": 120.0}}}, "ground_state": {"method": "r²SCAN", "program": "dft", "energy_above_hull_meV_per_atom": 22, "magnetic_order": "none"}, "run_times": {"this_property": ["The learned potential PET-OMat, first guess at the structure, which DFT may not use (8 atoms): 10 s on 4 vCPUs (AMD EPYC).", "The learned potential PET-OMat, screening and relaxations of candidate slabs, 3 runs (at most 112 atoms): from 63 s (1 face) to 2.5 min (13 faces) on 16 vCPUs, summing to 5.1 min.", "r²SCAN relaxation in a fixed cell, 5 runs (cell with vacuum): from 11 s (16 atoms, 81 k-points, 4 steps) to 2.6 min (64 atoms, 20 k-points, 6 steps) on 16 vCPUs (AMD EPYC), summing to 5.0 min.", "r²SCAN single point, 7 runs: from 14 s (16 atoms, 196 k-points, cell with vacuum) to 8.0 min (64 atoms, 42 k-points, cell with vacuum) on 16 vCPUs, summing to 14 min.", "r²SCAN single point, 3 runs (8 atoms): from 36 s to 3.7 min (both of those: 1,764 k-points) on 4 vCPUs (Intel Xeon), summing to 6.3 min.", "Together these used 6.8 vCPU-hours.", "These runs were for 5 cuts of its faces together."]}}